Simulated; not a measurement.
{"formula": "CsTbZnS3", "space_group": "Cmcm", "property": "effective masses", "method": {"name": "r²SCAN+rVV10 without spin–orbit coupling or phonons, as the bare bands' conductivity masses, averaged over each edge's carriers at 300 K", "program": "Our DFT code and BoltzTraP2 26.3.1", "known_error": "We have no test with 4f electrons in the core, and in our tests against HSE06 with spin–orbit coupling, r²SCAN's mean masses were 8% off for the electrons of 12 semiconductors and 13% off for the holes of nine, which were mostly too light."}, "notes": ["A carrier's mass is the harmonic mean over directions.", "The distance to the next band is the least at one k-point, among the states within 0.1 eV of the edge.", "Real 4f levels, which are left out, can lie within the gap, and then take the place of a band edge.", "Coordinates of k are in the reciprocal axes of the conventional cell.", "The remaining notes are on the crystal's structure and ground state.", "Tb is calculated as trivalent, with its 4f electrons held in the core, so their moment and levels are left out. Its PAW file is pslibrary's, regenerated with an added f projector that was set by agreement with VASP.", "The gap in r²SCAN+rVV10 is usually too narrow, but the 4f levels that are left out, above all Pr's and Tb's, can really lie inside a wide gap, and make the real one narrower still."], "values": {"electron_mass_mₑ": 0.64, "electron_masses_by_direction_mₑ": {"along a": 0.29, "along c": 1.4, "along b": 1.8}, "electron_density_of_states_mass_mₑ": 0.87, "effective_density_of_conduction_states_at_300_K_per_cm3": 2.1e+19, "conduction_bottom_at": "zone-boundary point k = (0, 1, 0)", "distance_to_the_next_conduction_band_eV": 0.28, "hole_mass_mₑ": 0.93, "hole_masses_by_direction_mₑ": {"along a": 0.36, "along c": 3.2, "along b": 6.2}, "hole_density_of_states_mass_mₑ": 1.6, "effective_density_of_valence_states_at_300_K_per_cm3": 5.3e+19, "valence_top_at": "Γ", "distance_to_the_next_valence_band_eV": 0.0}, "structure": {"cell": {"a": 3.998, "b": 15.266, "c": 10.55}, "sites": [["Cs", "4c", 0, 0.2612, 0.25], ["Tb", "4a", 0, 0, 0], ["Zn", "4c", 0, 0.5413, 0.25], ["S", "4c", 0, 0.9498, 0.25], ["S", "8f", 0, 0.3836, 0.5611]], "relaxed_in": "r²SCAN+rVV10", "starting_structure": "a calculated one, made by putting other elements into a structure from the Materials Project or the Crystallography Open Database and relaxing it with the learned potential PET-OMat"}, "ground_state": {"method": "r²SCAN+rVV10", "program": "our DFT code", "energy_above_hull_meV_per_atom": 0, "magnetic_order_without_4f_moments": "none"}, "run_times": {"this_property": ["Our DFT code, r²SCAN+rVV10 single point with band energies, 6 runs (12 atoms, 48 k-points): from 7 s (bands at 199 k-points) to 23 s (bands at 320 k-points) on 16 vCPUs, summing to 82 s.", "BoltzTraP2, band interpolation and Boltzmann transport (12 atoms, 6 bands, 723 irreducible k-points): 17 s on 4 vCPUs (Intel Xeon).", "Together these used 23 vCPU-minutes."]}}